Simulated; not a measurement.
{"material": "Pm-3m Sr₃SnO(110) on Pm-3m TmMg(110)", "family": "joints between two conductors", "design": {"substrate": "TmMg", "film": "Sr3SnO", "fit": 1}, "method": "One abrupt interface between two stoichiometric slabs in vacuum, at 0 K, with the film strained to the substrate. Indices are on the axes of each space group's standard setting. Each crystal was relaxed beforehand in r²SCAN+rVV10 in VASP. The learned potential PET-MAD ranked its faces and endings, and with D3 chose the arrangement, and but for magnetic metals and some other magnets set the film's thinning and inner displacements and each slab's far face, which DFT holds as they are. r²SCAN+rVV10 in our DFT code (PAW, 480 eV, dipole correction) relaxed up to 6 Å on each side of the interface, and the same atoms of each slab alone, for up to three pairs of endings. The values are those of the pair with the highest work of separation less the cost of its two cuts, which is the potential's less what the bare slabs gain in DFT.", "check_against_measurements": {"summary": "The works were compared with published values for 30 pairs. The 6 pairs of solid elements, whose values rest on estimated surface energies, were 0.27 J/m² off (root mean square), but the 24 of a metal on a carbide, nitride or boride, mostly measured as liquid drops and then raised by 28% (the median by which the solid metals' calculated surface energies exceed their liquids' measured surface tensions), were 1.3 J/m² too high on average, and their differences hardly beat predicting none (1.15 against 1.26 J/m²). The work functions of 41 faces, nearly all of elements, were 0.31 eV off, and 0.11 eV too low on average. Works between other compounds, and the distance, are unchecked. About a fifth of the library was added after this comparison: most of its magnets, ordered alloys and semimetals, every crystal of over 24 atoms, and those with Pr, Nd or a noble gas.", "properties": {"work of separation": {"bar": "missed, with an error in a change of 1.18 J/m², against a bar of 0.45 and 1.44 for predicting no change", "least_change_taken_as_resolved": "1.45 J/m²"}, "contact potential": {"bar": "missed, with an error in a change of 0.41 eV, against a bar of 0.30 and 0.82 for predicting no change", "least_change_taken_as_resolved": "0.45 eV"}}}, "known_limit": "Where our DFT code holds a lanthanide's 4f shell in the core, it uses pslibrary's PAW files with an added f projector. That projector was set by agreement with VASP, so a repeat in VASP isn't wholly independent.", "warnings": ["The 4f electrons of Tm are held in the core, as for a trivalent atom, by pslibrary's PAW files with an added f projector that was set by agreement with VASP.", "Nothing tests how far the two crystals would react in time, or whether this interface could be grown. Other faces, endings or oxygen contents can give very different values."], "caution": "Some of these results are doubtful; see the notes after them.", "substrate": {"formula": "TmMg", "space_group": "Pm-3m", "lattice_lengths_A": [3.736, 3.736, 3.736], "face": "(110)", "cells_in_the_ending": 1, "outer_planes_before_relaxing": "TmMg, TmMg at 2.6 Å", "on_the_relaxed_bare_face": "each element's outermost atom lies at a depth of 0.0 Å for Mg and 0.4 Å for Tm", "bare_work_function_eV": 3.85}, "film": {"formula": "Sr3SnO", "space_group": "Pm-3m", "lattice_lengths_A": [5.131, 5.131, 5.131], "face": "(110)", "cells_in_the_ending": 1, "outer_planes_before_relaxing": "Sr, SrSnO at 1.8 Å (the cut goes through a plane of Sr₂, and leaves it partly filled, with Sr)", "on_the_relaxed_bare_face": "each element's outermost atom lies at a depth of 0.0 Å for Sr, 1.5 Å for O and 1.5 Å for Sn", "note": "The lattice lengths are the unstrained crystal's, and the bare levels the strained film's.", "bare_work_function_eV": 1.95}, "fit": "1 cell of Sr₃SnO(110) on 2 of TmMg(110), with [001] along [1-10], in 39.5 Å² and 40 atoms; the film is strained by +3.0% and +3.0% in the plane and −1.3% along its normal", "values": {"work_of_separation_J_per_m2": 0.89, "shortest_distance_across_A": 3.24, "contact_potential_eV": -1.9}, "standard_errors": {"contact_potential_eV": 0.23}, "definitions": {"work_of_separation_J_per_m2": "The energy to part the interface into two relaxed slabs, with the film still strained.", "shortest_distance_across_A": "The shortest distance between an atom of the substrate and one of the film.", "contact_potential_eV": "The film's work function less the substrate's, on the bare faces that join.", "standard_errors": "Rough allowances for tied endings, a field in a slab, charge in r²SCAN's bands or a semimetal's gap on the k-mesh. They aren't statistical, and leave out the method's own error."}, "search": ["the learned potential PET-MAD, with D3's dispersion, relaxed 32 placings, and has a work of separation of 0.94 J/m² for this one", "TmMg ends, before relaxing and in one cell of its face, in TmMg, TmMg at 2.6 Å", "Sr₃SnO ends, before relaxing and in one cell of its face, in Sr, SrSnO at 1.8 Å (the cut goes through a plane of Sr₂, and leaves it partly filled, with Sr)", "the potential has no spin, and was given Y in place of Tm"], "other_endings": [], "bonding": "shortest distance across 3.24 Å (Sr–Mg, the film's atom first); contacts within 1.17 times their covalent radii and 0.7 Å of both atoms' shortest: Sr–Mg 5.1 per nm² at 3.24–3.63 Å, Sn–Tm 2.5 per nm² at 3.29 Å, Sr–Tm 10.1 per nm² at 3.80–4.23 Å", "structure": {"cell_A": [[0.0, 5.284, 0.0], [-7.472, 0.0, 0.0], [0.0, 0.0, 40.32]], "symbols": "Tm Mg Tm Mg Tm Mg Tm Mg Tm Mg Tm Mg Tm Mg Tm Mg Tm Mg Tm Mg Sr Sr Sn O Sr Sr Sr Sn O Sr Sr Sr Sn O Sr Sr Sr Sn O Sr", "substrate_atoms": 20, "positions_from_the_learned_potential_A": [[-3.74, 5.27, 6.85], [-1.87, 2.63, 6.7], [-3.74, 2.64, 9.4], [-1.87, 0.0, 9.48], [-3.74, 0.0, 12.13], [-1.87, 2.64, 12.13], [-3.77, 2.64, 14.79], [-1.73, 5.28, 14.99], [-3.78, 0.02, 17.42], [-1.73, 2.66, 17.16], [-0.0, 5.27, 6.85], [-5.61, 2.63, 6.7], [-0.0, 2.64, 9.4], [-5.6, 0.0, 9.48], [0.0, 0.0, 12.13], [-5.6, 2.64, 12.13], [-7.43, 2.64, 14.72], [-5.77, 5.28, 15.0], [-0.15, 0.02, 18.25], [-5.73, 2.66, 17.55], [-6.45, 2.66, 33.62], [-1.27, 0.02, 32.21], [-5.1, 0.02, 32.13], [-0.95, 2.66, 32.19], [-3.22, 2.66, 30.71], [-6.95, 2.66, 30.23], [-4.87, 0.02, 28.63], [-1.27, 0.02, 28.64], [-4.94, 2.66, 28.63], [-6.8, 2.66, 26.86], [-3.06, 2.66, 26.86], [-1.16, 0.02, 25.05], [-5.03, 0.02, 25.06], [-1.23, 2.66, 25.06], [-3.3, 2.66, 23.52], [-6.99, 2.66, 22.99], [-5.14, 0.03, 21.43], [-1.3, 0.02, 21.4], [-4.85, 2.65, 21.72], [-2.99, 2.67, 20.15]], "relaxed_positions_A": [[-3.74, 5.27, 6.85], [-1.87, 2.63, 6.7], [-3.74, 2.64, 9.4], [-1.87, 0.0, 9.48], [-3.74, 0.0, 12.13], [-1.87, 2.64, 12.13], [-3.76, 2.65, 14.84], [-1.72, 5.29, 14.95], [-3.74, 0.01, 17.37], [-1.68, 2.66, 17.14], [-0.0, 5.27, 6.85], [-5.61, 2.63, 6.7], [-0.0, 2.64, 9.4], [-5.6, 0.0, 9.48], [0.0, 0.0, 12.13], [-5.6, 2.64, 12.13], [-7.39, 2.64, 14.71], [-5.72, 5.29, 14.94], [-0.1, 0.01, 18.21], [-5.72, 2.65, 17.49], [-6.52, 2.66, 33.53], [-1.35, 0.02, 32.12], [-5.17, 0.02, 32.04], [-1.03, 2.66, 32.1], [-3.3, 2.66, 30.62], [-7.03, 2.66, 30.14], [-4.95, 0.02, 28.54], [-1.34, 0.02, 28.55], [-5.01, 2.66, 28.54], [-6.87, 2.66, 26.77], [-3.13, 2.66, 26.77], [-1.23, 0.02, 24.96], [-5.11, 0.02, 25.0], [-1.3, 2.66, 24.98], [-3.36, 2.66, 23.42], [-7.06, 2.66, 22.88], [-5.2, 0.02, 21.34], [-1.38, 0.02, 21.24], [-4.92, 2.65, 21.66], [-3.13, 2.66, 20.03]], "largest_force_eV_per_A": 0.023}, "notes_on_the_results": {"warnings": ["Sr₃SnO has few states at its Fermi level, which its faces, strain or doping can therefore move, and it's calculated without spin–orbit coupling. On this k-mesh its slab shows a gap of 0.46 eV, within which that level is unsure, and the standard errors allow half of it."]}, "run_times": ["structure search with the learned potential PET-MAD and D3 (40 atoms): 95 s on 16 vCPUs (AMD EPYC).", "r²SCAN+rVV10 relaxation of a slab in our DFT code, 2 runs (20 to 40 atoms): 46 to 74 s each on 16 vCPUs (AMD EPYC, Intel Xeon).", "r²SCAN+rVV10 single point of a slab in our DFT code, 2 runs (20 to 40 atoms): 42 to 303 s each on 16 vCPUs (AMD EPYC).", "r²SCAN+rVV10 relaxation of a slab in our DFT code (20 atoms): 70 s on 16 vCPUs (AMD EPYC).", "r²SCAN+rVV10 single point of a slab in our DFT code (20 atoms): 137 s on 16 vCPUs (AMD EPYC)."]}